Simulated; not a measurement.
{"material": "amorphous As₅S₇₆Se₁₉", "family": "infrared chalcogenide glasses", "design": {"base": "S", "second": "As", "second_percent": 5, "third": "Se", "third_percent": 19, "fourth": null, "fourth_percent": 0}, "nominal_atomic_percent": {"As": 5.0, "S": 76.0, "Se": 19.0}, "method": "One cell of this glass, which learned potentials quenched from the melt and DFT then relaxed. One cell's values scatter about the glass's. The melts were cooled under a load, which was chosen to bring six trial glasses near their measured densities. So fast a quench leaves more disorder than a real glass has, and the composition may really crystallise or unmix. VASP then calculated the cells in r²SCAN+rVV10 at one k-point, without spin. A cell counts as relaxed if no force is over 0.15 eV/Å. A learned potential proposes how the ions follow a strain or a field, and directions in which it slides are pinned. That can leave one cell's modulus a fifth too high. The moduli are Voigt's averages, an upper bound. Neighbours are counted within 0.4 Å of the sum of their covalent radii but not across four-membered rings, and their means are over the atoms. The mean bond length averages each kind of bond's median. The formation energy is from the elements' crystals and molecules, whose runs had their own cutoff and k-meshes, with no correction. The electrons' responses are plain r²SCAN's. The spectrum is of independent electrons on a finer mesh, with the empty bands raised by HSE06's shift. Tauc's line is fitted where α is 100,000 to 400,000 per cm. The index is at 1550 nm, from that spectrum alone. The index leaves out the defects' absorption, below the Tauc gap or under 0.25 eV in r²SCAN. A nearly gapless cell's index can be a fifth from the others'.", "check_against_measurements": {"summary": "Against measurements on chalcogenide films and glasses, this method's mean error, and its root-mean-square error in a change, were: density 3% low and 4% (32 cases, and 1 with no value); Young's modulus 14% low and 20% (32 cases); index 7% high and 11% (18 cases); dielectric constant κ 4% high and 24% (8 cases, and 2 with no value); Tauc gap 22% low and 29% (27 cases). Over amorphous materials of all sorts, they were 1% high and 2% for 50 bond lengths, and 1% high and 13% for 53 coordination numbers. Between like materials the Tauc gap did no better than predicting no change. There were too few cases to judge dielectric constant κ. No formation energy or thermal conductivity was compared.", "properties": {"density": {"bar": "met", "least_change_taken_as_resolved": "10%"}, "Young's modulus": {"bar": "missed, with an error in a change of 20%, against a bar of 13% and 44% for predicting no change", "least_change_taken_as_resolved": "22%"}, "refractive index": {"bar": "missed, with an error in a change of 11%, against a bar of 3.5% and 22% for predicting no change", "least_change_taken_as_resolved": "13%"}, "mean bond length": {"bar": "missed, with an error in a change of 2.7% among films, against a bar of 2% and 22% for predicting no change", "least_change_taken_as_resolved": "4%"}, "mean coordination number": {"bar": "missed, with an error in a change of 13% (15% among films), against a bar of 10% and 69% for predicting no change", "least_change_taken_as_resolved": "17%"}}, "failed": {"Tauc gap, between like materials": "an error in a change of 29%, against a bar of 9% and 24% for predicting no change"}}, "atoms_in_the_cell": {"As": 4, "S": 75, "Se": 19}, "density_g_per_cm3": 2.544, "mean_coordination": 2.041, "mean_bond_length_angstrom": 2.135, "formation_energy_ev_per_atom": 0.073, "static_dielectric_constant": 5.14, "refractive_index": 2.156, "electronic_dielectric_constant": 4.768, "hse06_gap_between_levels_at_gamma_ev": 2.572, "failures": ["It gave no elastic constants. They came out unstable, which this method's noise can cause."], "structure_from_the_learned_potential": {"cubic_cell_side_angstrom": 13.949, "positions_angstrom": {"As": [[2.845, 10.388, 5.123], [2.173, 13.703, 10.124], [5.925, 13.438, 5.859], [8.837, 0.626, 5.596]], "S": [[10.833, 9.269, 0.856], [3.265, 8.184, 5.122], [0.466, 13.249, 13.068], [1.629, 11.563, 1.921], [8.191, 2.82, 5.285], [13.628, 11.405, 12.578], [7.772, 9.442, 6.07], [0.089, 0.814, 7.361], [10.544, 7.988, 11.7], [6.492, 5.251, 3.766], [3.631, 7.058, 10.396], [0.114, 3.914, 9.688], [8.888, 12.909, 11.706], [9.989, 11.829, 7.312], [4.949, 10.711, 4.318], [6.304, 0.572, 13.188], [0.501, 3.23, 4.292], [1.873, 7.039, 0.28], [10.882, 1.06, 8.153], [3.393, 1.392, 6.743], [8.138, 10.526, 2.378], [5.74, 4.338, 13.09], [4.891, 1.487, 5.389], [2.028, 6.621, 7.666], [7.332, 1.501, 0.698], [8.655, 0.775, 10.891], [11.149, 5.052, 13.316], [4.946, 9.283, 7.888], [12.584, 7.927, 11.51], [8.09, 7.417, 6.461], [0.908, 10.808, 11.007], [13.548, 10.586, 9.464], [4.618, 10.255, 2.334], [5.461, 5.295, 5.477], [11.262, 8.623, 4.561], [0.494, 12.949, 6.493], [12.248, 10.166, 5.432], [1.482, 7.622, 6.024], [12.729, 5.175, 8.97], [7.561, 4.696, 0.015], [7.528, 0.106, 7.375], [4.313, 4.527, 0.58], [7.285, 13.831, 4.102], [13.692, 2.075, 2.806], [11.129, 13.1, 8.644], [2.318, 7.288, 2.232], [2.89, 1.914, 10.009], [0.361, 0.428, 11.382], [4.474, 7.772, 12.127], [11.254, 10.264, 7.261], [11.772, 7.037, 5.916], [9.575, 11.756, 2.995], [8.1, 11.525, 10.413], [6.884, 7.266, 3.197], [7.623, 6.847, 9.68], [3.196, 5.085, 10.706], [0.646, 8.416, 2.886], [3.408, 4.856, 4.977], [6.241, 7.54, 1.308], [6.276, 10.842, 11.102], [9.025, 3.834, 6.816], [6.517, 5.324, 8.885], [11.818, 4.244, 1.066], [12.293, 1.536, 6.632], [4.84, 11.936, 10.185], [0.516, 9.887, 1.499], [5.201, 11.936, 1.351], [10.271, 3.607, 2.287], [6.806, 10.128, 7.733], [9.364, 0.907, 0.335], [0.488, 13.003, 2.861], [10.795, 4.667, 9.995], [6.697, 1.481, 11.412], [9.077, 7.21, 8.216], [11.722, 5.406, 4.779]], "Se": [[13.795, 5.273, 3.859], [0.824, 2.518, 0.916], [1.663, 13.547, 4.669], [7.185, 11.315, 0.533], [10.232, 1.373, 2.253], [3.424, 10.831, 7.43], [2.556, 4.484, 6.904], [4.577, 1.674, 8.666], [2.823, 1.307, 0.902], [9.962, 9.818, 12.764], [7.857, 6.888, 13.869], [11.197, 3.411, 11.643], [13.253, 8.364, 9.455], [7.805, 3.548, 8.704], [2.832, 8.772, 13.19], [1.151, 4.798, 11.508], [11.472, 11.072, 1.792], [4.346, 2.779, 1.92], [3.651, 12.901, 11.858]]}}, "structure_relaxed_by_dft": {"cubic_cell_side_angstrom": 14.001, "positions_angstrom": {"As": [[2.541, 10.314, 5.189], [2.558, 13.655, 10.326], [5.964, 13.878, 4.502], [8.875, 0.969, 5.106]], "S": [[10.356, 9.443, 1.339], [3.075, 8.132, 5.252], [0.292, 13.525, 12.969], [1.253, 11.572, 1.722], [8.194, 3.124, 5.429], [13.557, 11.657, 12.496], [7.422, 9.563, 6.488], [0.203, 1.039, 7.087], [10.748, 8.346, 12.028], [6.67, 5.61, 3.814], [3.559, 6.888, 10.488], [0.308, 3.679, 9.566], [9.093, 12.603, 11.445], [10.175, 12.138, 7.651], [4.643, 10.579, 4.357], [6.695, 0.631, 13.34], [0.565, 3.565, 4.193], [1.477, 6.725, 0.444], [11.164, 1.18, 8.29], [3.724, 0.752, 6.5], [8.132, 11.207, 3.28], [5.948, 4.399, 12.787], [4.804, 1.759, 5.105], [2.039, 6.362, 7.741], [8.067, 2.01, 13.862], [8.61, 0.498, 10.719], [11.13, 5.095, 13.09], [4.429, 9.352, 8.13], [12.807, 8.102, 11.826], [8.044, 7.579, 6.785], [0.988, 10.92, 11.168], [13.848, 10.553, 9.551], [4.318, 10.357, 2.325], [5.545, 5.633, 5.472], [11.378, 8.552, 5.156], [0.445, 13.134, 6.338], [12.304, 9.906, 6.305], [1.378, 7.282, 6.105], [13.069, 5.155, 9.041], [7.656, 5.076, 13.686], [7.365, 13.697, 6.282], [4.427, 4.583, 0.17], [7.549, 0.96, 3.261], [13.948, 2.189, 2.824], [11.57, 13.316, 8.796], [2.05, 7.273, 2.312], [3.412, 1.699, 9.787], [0.556, 0.501, 11.219], [4.095, 7.616, 12.323], [10.934, 10.303, 7.87], [11.757, 6.761, 6.261], [9.743, 12.375, 3.111], [7.893, 11.28, 10.511], [6.824, 7.585, 3.076], [7.444, 6.698, 9.906], [3.351, 4.861, 10.651], [0.411, 8.434, 2.956], [3.563, 4.933, 4.98], [5.974, 7.64, 1.244], [6.403, 10.724, 11.912], [9.185, 3.833, 7.056], [6.565, 5.15, 8.937], [12.055, 4.502, 0.763], [12.364, 1.693, 6.58], [4.509, 11.128, 11.387], [0.126, 9.83, 1.515], [5.303, 11.911, 1.454], [10.61, 3.679, 2.001], [6.34, 10.104, 8.112], [9.945, 1.127, 13.847], [0.268, 13.021, 2.754], [11.115, 4.566, 9.741], [6.679, 0.771, 11.24], [8.927, 7.406, 8.58], [11.555, 5.381, 4.817]], "Se": [[13.49, 5.418, 3.679], [0.948, 2.545, 0.884], [1.626, 13.46, 4.478], [7.355, 11.101, 1.181], [10.701, 1.47, 1.887], [3.098, 10.962, 7.474], [2.856, 4.325, 6.9], [4.907, 0.843, 8.418], [2.978, 1.369, 0.901], [10.298, 10.146, 13.164], [7.548, 7.283, 13.725], [11.264, 3.415, 11.532], [13.414, 8.334, 9.749], [7.936, 3.414, 8.86], [2.216, 8.392, 13.168], [1.358, 4.311, 11.44], [11.429, 10.921, 2.474], [4.495, 3.006, 1.691], [3.737, 13.033, 12.351]]}}, "run_times": ["melt and quench on a learned NEP in LAMMPS, and an anneal on PET-MAD-S 1.6, 6 runs (98 to 102 atoms): 824 to 909 s each on 4 vCPUs (Intel Xeon).", "r²SCAN+rVV10 relaxation in VASP, 6 runs (98 to 102 atoms): 722 to 7,312 s each on 16 vCPUs (AMD EPYC).", "r²SCAN response to a field in VASP, 4 runs (98 to 102 atoms): 1,031 to 2,637 s each on 16 vCPUs (AMD EPYC, Intel Xeon).", "r²SCAN+rVV10 force constants in VASP, 4 runs (98 to 102 atoms): 616 to 711 s each on 16 vCPUs (AMD EPYC).", "r²SCAN+rVV10 elastic constants in VASP, 5 runs (98 to 102 atoms): 942 to 2,090 s each on 16 vCPUs (AMD EPYC, Intel Xeon).", "HSE06 levels in VASP, 4 runs (98 to 102 atoms): 188 to 350 s each on 16 vCPUs (AMD EPYC, Intel Xeon).", "r²SCAN optical spectrum in VASP, 4 runs (98 to 102 atoms): 654 to 894 s each on 16 vCPUs (AMD EPYC).", "r²SCAN+rVV10 elastic constants in VASP, with no result: 1,696 s on 16 vCPUs (AMD EPYC)."]}